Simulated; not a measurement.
{"formula": "Ir2VGa", "space_group": "P4/mmm", "property": "magnetic ground state among collinear orders", "method": {"name": "r²SCAN", "program": "dft", "known_error": "On metals of V to Ni other than oxides and halides in our tests, it told rightly whether a magnet has a net moment or is an antiferromagnet in 82 of 96, made strong magnets' net moments 14% too large on average, and gave moments to 13 of 22 that have no magnetic order. Its competing phases and elements may have used any of our builds. Put on one zero, their energies agreed within 0.13 meV per atom in nine of ten, but about one magnetic run in fifty ended in another state."}, "notes": ["The moments are spins alone, and a site's is that within a sphere whose radius is about 0.4 of its atom's shortest bond.", "The values with spin–orbit coupling rest on a further run, with no atom moved and the spins started along c. All the others leave it out.", "Plain r²SCAN's moments in the antiferromagnetic metals that we tested were about right where the measured ones are large, but 1 to 2 μB too high where those are about 2 μB or less. Plain r²SCAN also gives moments, small or large, to many metals that have no magnetic order."], "caution": "Some of these results are doubtful; see the notes after them.", "values": {"magnetic_order": "antiferromagnetic", "kind_of_order_is_decided_in_this_method": true, "net_moment_μB_per_formula_unit": 0.0, "site_moments_μB": {"V": [0.7, -0.7]}, "with_spin_orbit": {"sizes_of_spin_moments_μB": {"V": 0.68}}, "without_it_on_the_same_k_points": {"sizes_of_spin_moments_μB": {"V": 0.68}}, "list_of_orders": [{"order": "spins opposed in half of the V–V pairs at 2.83 Å and none at 6.90 Å", "energy_meV_per_magnetic_atom": -11.3}, {"order": "spins opposed in half of the V–V pairs at 2.83 Å and half at 6.90 Å", "energy_meV_per_magnetic_atom": -10.8}, {"order": "the ground state's order (spins opposed in half of the V–V pairs at 2.83 Å and all at 6.90 Å)", "energy_meV_per_magnetic_atom": -9.2}, {"order": "spins opposed in none of the V–V pairs at 2.83 Å and all at 6.90 Å (0.9 μB on V)", "energy_meV_per_magnetic_atom": -5.9}, {"order": "parallel spins", "energy_meV_per_magnetic_atom": 0}]}, "structure": {"cell": {"a": 2.822, "c": 6.927}, "sites": [["Ir", "2g", 0, 0, 0.2513], ["V", "1c", 0.5, 0.5, 0], ["Ga", "1d", 0.5, 0.5, 0.5]], "relaxed_in": "r²SCAN", "starting_structure": "a calculated one from the Alexandria database"}, "ground_state": {"method": "r²SCAN", "program": "dft", "energy_above_hull_meV_per_atom": 7}, "notes_on_the_results": {"notes": ["By their coarse meshes of k-points, the list's energies can be several meV off.", "Spins are opposed in half of the V–V pairs at 2.82 Å and in half at 3.99 Å. The spins form (112) layers 1.7 Å apart, two up and two down.", "This is the lowest state found from ten collinear starts. The list's distances and energies, per V, are from rougher runs with fewer k-points, on the structure relaxed from parallel spins. With the two compared states relaxed and with the full k-points, this state lies 16.2 meV per V below parallel spins. The order that is lowest in the list has no final run to set against this one, so the pattern of the opposed spins is in doubt. The list leaves out the state without moments, which lies at +20.", "In its magnetic order, a distortion shifts atoms by up to 0.03 Å, which is averaged out in the structure that is given."]}}